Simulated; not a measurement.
{"formula": "K3ScTe3", "space_group": "C2/m", "property": "electric field gradients and quadrupole couplings", "method": {"name": "r²SCAN+rVV10", "program": "dft", "known_error": "In our tests on 74 crystals, 83 quadrupole couplings of various elements lay typically 10% from the measured ones, and within 25% four times in five, though small ones can be far off."}, "notes": ["The gradients are for atoms at rest. Vzz is the tensor's principal value of largest size. A coupling is the size of eQVzz/h, for the isotope's tabulated quadrupole moment Q (Stone, IAEA, INDC(NDS)-0833, 2021). A site's number counts its element's sites in the structure's order.", "Spin–orbit coupling is left out, which can move the gradients at and beside Te. In our tests it moved some heavy elements' by next to nothing, and Bi's in Bi₂Se₃ by over half.", "The remaining notes are on the crystal's structure and ground state.", "The gap in r²SCAN+rVV10 is typically 20 to 30% too narrow, by our tests."], "caution": "Some of these results are doubtful; see the notes after them.", "values": {"sites": {"K1": {"Vzz_1e21_V_per_m2": 0.23, "asymmetry": 0.56, "isotope": "39K", "quadrupole_coupling_size_MHz": 0.341, "highest_NQR_line_MHz": 0.179}, "K2": {"Vzz_1e21_V_per_m2": 1.15, "asymmetry": 0.49, "isotope": "39K", "quadrupole_coupling_size_MHz": 1.67, "highest_NQR_line_MHz": 0.87}, "K3": {"Vzz_1e21_V_per_m2": 1.19, "asymmetry": 0.86, "isotope": "39K", "quadrupole_coupling_size_MHz": 1.73, "highest_NQR_line_MHz": 0.965}, "Sc": {"Vzz_1e21_V_per_m2": 2.74, "asymmetry": 0.19, "Vzz_axis": "at 89° to its shortest bond (to Te)", "isotope": "45Sc", "quadrupole_coupling_size_MHz": 14.6, "highest_NQR_line_MHz": 3.11}, "Te1": {"Vzz_1e21_V_per_m2": 1.57, "asymmetry": 0.32}, "Te2": {"Vzz_1e21_V_per_m2": -6.17, "asymmetry": 0.63}}}, "structure": {"cell": {"a": 9.55, "b": 14.431, "c": 8.451, "beta": 100.15}, "sites": [["K", "4g", 0, 0.1726, 0], ["K", "4h", 0, 0.2438, 0.5], ["K", "4i", 0.3963, 0, 0.1363], ["Sc", "4i", 0.1749, 0, 0.646], ["Te", "4i", 0.109, 0, 0.3074], ["Te", "8j", 0.1941, 0.3445, 0.2199]], "relaxed_in": "r²SCAN+rVV10", "starting_structure": "a calculated one from the Alexandria database"}, "ground_state": {"method": "r²SCAN+rVV10", "program": "dft", "energy_above_hull_meV_per_atom": 38, "magnetic_order": "none"}, "notes_on_the_results": {"notes": ["Where the asymmetry is near 1, Vzz's sign and axis say little."]}, "run_times": {"this_property": ["r²SCAN+rVV10 single point with electric field gradients (14 atoms, 80 k-points): 20 s on 16 vCPUs (Intel Xeon)."]}}